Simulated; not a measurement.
{"formula": "Al2TeSe4", "space_group": "I4/m", "property": "spin–orbit splittings at the band edges", "method": {"name": "r²SCAN with spin–orbit coupling", "program": "dft", "known_error": "In our tests on 11 semiconductors with no atom heavier than tellurium, r²SCAN's split-off energies were typically 5% under the measured ones (in Carrier and Wei, arXiv:cond-mat/0403409), while its gaps are usually too narrow, and its spin splittings have had only one test against measurement (Sakano et al., arXiv:1205.3005)."}, "notes": ["The bands, and so the gap, were made self-consistent with spin–orbit coupling, with no atom moved.", "The crystal has an inversion, which with time reversal keeps every level twofold, so no band's spins are split.", "Coordinates of k are in the reciprocal axes of the conventional cell.", "The remaining notes are on the crystal's structure and ground state.", "The gap in r²SCAN+rVV10 is typically 20 to 30% too narrow, by our tests.", "With spin–orbit coupling a gap in r²SCAN+rVV10 is usually too narrow, so it needn't be nearer the real one than the gap without."], "structure": {"cell": {"a": 7.548, "c": 6.352}, "sites": [["Al", "4d", 0, 0.5, 0.25], ["Te", "2a", 0, 0, 0], ["Se", "8h", 0.1731, 0.3332, 0]], "relaxed_in": "r²SCAN+rVV10", "starting_structure": "a calculated one, made by putting other elements into a structure from the Materials Project or the Crystallography Open Database and relaxing it with the learned potential PET-OMat"}, "values": {"r²SCAN_gap_without_the_coupling_eV": 1.7, "r²SCAN_gap_with_the_coupling_eV": 1.6, "valence_top_at": "near k = (0, 0, 0.5)", "conduction_bottom_at": "zone-boundary point k = (1, 0, 0)", "valence_spin_splitting_meV": 0, "valence_spin_splitting_coefficient_α_eV_Å": 0, "conduction_spin_splitting_meV": 0, "conduction_spin_splitting_coefficient_α_eV_Å": 0}, "ground_state": {"method": "r²SCAN+rVV10", "program": "dft", "energy_above_hull_meV_per_atom": 0, "magnetic_order": "none"}, "notes_on_the_results": {"notes": ["Without the coupling, neither edge is a threefold level that lies clear of the other bands, so no split-off energy is given."]}, "run_times": {"this_property": ["r²SCAN single point, 2 runs (7 atoms): 7 s (45 k-points) and 8 s (6×6×6 k-mesh) on 4 vCPUs (AMD EPYC).", "r²SCAN single point with band energies, 3 runs (7 atoms, 45 k-points): from 6 s (bands at 20 k-points) to 11 s (bands at 55 k-points) on 4 vCPUs (AMD EPYC), summing to 23 s.", "r²SCAN+SOC single point with band energies (7 atoms, 45 k-points, with a search for the band edges over many further k-points): 12 s on 16 vCPUs (AMD EPYC).", "Together these used 5.7 vCPU-minutes."]}}